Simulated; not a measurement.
{"formula": "LaY3In2", "space_group": "Pmc2_1", "property": "plasma frequency and Fermi velocity", "method": {"name": "r²SCAN", "program": "The DFT code and BoltzTraP2 26.3.1", "known_error": "In our tests on 28 metals, its plasma frequencies missed the measured ones by 13% in the median and were mostly too high, most of all in the magnets Fe and FeSn, at 1.7 and 2.6 times the measured."}, "notes": ["BoltzTraP2 interpolated the bands from 693 irreducible k-points. The sums over the Fermi surface are at 300 K, without spin–orbit coupling. The plasma frequency is Drude's, unscreened. All electrons are taken to have one mean free path λ, which isn't calculated. Correlations that make electrons heavier are left out.", "These are the figures of the magnetic order that is given, and can change much with that order.", "The remaining notes are on the crystal's structure and ground state.", "r²SCAN can give a metal moments that are too large, or that the real one lacks, and can choose the wrong order."], "caution": "The crystal's structure or ground state is in some doubt; see the notes after the results.", "values": {"plasma_frequency_eV": 1.97, "rms_fermi_velocity_1e5_m_per_s": 2.44, "resistivity_times_mean_free_path_1e-16_ohm_m2": 33.7, "lowest_plasma_frequency_eV": 1.76, "highest_plasma_frequency_eV": 2.26, "resistivity_times_mean_free_path_along_best_axis_1e-16_ohm_m2": 25.8, "resistivity_times_mean_free_path_along_worst_axis_1e-16_ohm_m2": 43.0, "spin_polarisation_of_current_percent": 25}, "structure": {"cell": {"a": 5.452, "b": 9.486, "c": 6.851}, "sites": [["La", "2a", 0, 0.01, 0], ["Y", "2a", 0, 0.3357, 0.2663], ["Y", "2b", 0.5, 0.1692, 0.7396], ["Y", "2b", 0.5, 0.4873, 0.0046], ["In", "2a", 0, 0.3397, 0.7563], ["In", "2b", 0.5, 0.1737, 0.2498]], "relaxed_in": "r²SCAN", "starting_structure": "a calculated one from the Alexandria database"}, "ground_state": {"method": "r²SCAN", "program": "dft", "energy_above_hull_meV_per_atom": 14, "magnetic_order": "ferromagnetic"}, "notes_on_the_results": {"notes": ["The plasma frequency is 2.26 eV along c, 1.87 along a and 1.76 along b, with a root mean square of 1.97.", "The resistivity times λ is 25.8 × 10⁻¹⁶ Ω m² along c, 37.0 along a and 43.0 along b, with a harmonic mean of 33.7.", "The mean plasma frequency is 1.56 eV for the majority spin and 1.21 eV for the minority spin, which add in squares. In these sums the two spins have 0.56 and 0.18 states per eV and atom, with root-mean-square velocities of 2.22 and 3.02 × 10⁵ m/s. With one relaxation time, the current's spin polarisation is 25%, in favour of the majority spin.", "The remaining notes are on the crystal's structure and ground state.", "The crystal's relaxation moved far from the starting structure."]}, "run_times": {"this_property": ["r²SCAN single point with band energies, 7 runs (12 atoms, 280 k-points, spin-polarised): from 78 s (bands at 108 k-points) to 2.5 min (bands at 693 k-points) on 16 vCPUs (AMD EPYC), summing to 13 min.", "BoltzTraP2, band interpolation and Boltzmann transport, 4 runs (12 atoms): from 3 s (19 bands, 52 irreducible k-points) to 6 s (19 bands, 693 irreducible k-points) on 4 vCPUs (Intel Xeon), summing to 15 s.", "Together these used 3.6 vCPU-hours."]}}